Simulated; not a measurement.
{"formula": "Pd12CuB4", "space_group": "Im-3", "property": "orbital make-up of the electronic states", "method": {"name": "r²SCAN, with Löwdin's projections of the states", "program": "our DFT code", "known_error": "In our tests on 61 crystals, our DFT code and VASP agreed within 0.05 eV on a centre and 1 point on a share nine times in ten, but another choice of orbitals often changes a share by 10 to 60% of itself, and typically moves a centre by 0.1 eV, or by 0.3 for an early metal's d and 0.7 for a metal's p."}, "notes": ["Our DFT code projects the states on free atoms' orbitals, made orthogonal by Löwdin's method, and our own script averages over energy, so counts and shares are approximate.", "A shell's centre is the mean energy of the middle 80% of its filled states, over all its element's atoms, and its marks are the means around their 10% and 90% points. Its count includes its share of the bonds, so a formally empty shell has one too.", "Energies are from the Fermi level, and states are counted down to −12 eV, or −17 for B 2p. A shell may have gaps between its marks, so its centre is a mean and needn't be a level. Weight in a distant band can pull a mark far out, and the centre too.", "Densities of states are of both spins, and are converged to about 5%, except beside narrow peaks and in dips. Those at the Fermi level are averaged over about 0.1 eV, so beside a steep edge they take in its tail.", "The rest of the states lies in shells that aren't named, such as most elements' outer s, or in no orbital, as between the atoms. Most metals' empty p shells aren't projected on, so their neighbours' counts and shares take in part of that weight."], "structure": {"cell": {"a": 7.74}, "sites": [["Pd", "24g", 0, 0.1747, 0.3153], ["Cu", "2a", 0, 0, 0], ["B", "8c", 0.25, 0.25, 0.25]], "relaxed_in": "r²SCAN", "starting_structure": "a calculated one from the Alexandria database"}, "values": {"filled_shells": {"Pd 4d": {"electrons_per_atom": 9.2, "centre_eV": -2.99, "lower_mark_eV": -5.3, "upper_mark_eV": -1.1}, "Cu 3d": {"electrons_per_atom": 9.8, "centre_eV": -1.87, "lower_mark_eV": -3.5, "upper_mark_eV": -1.0}, "B 2p": {"electrons_per_atom": 2.3, "centre_eV": -4.75, "lower_mark_eV": -6.2, "upper_mark_eV": -1.4}}, "states_at_the_fermi_level_per_eV_per_atom": 0.42, "mean_states_per_eV_per_atom_in_ranges_from_the_fermi_level": {"−1.5 to 0 eV": 1.02, "−0.3 to 0 eV": 0.45, "0 to 0.3 eV": 0.35, "0 to 1.5 eV": 0.25}, "shares_at_the_fermi_level_percent": {"Pd 4d": 49, "B 2p": 16, "Cu 3d": 4, "the rest": 31}, "states_at_the_fermi_level_per_eV_per_atom_of_its_element": {"Pd 4d": 0.3, "Cu 3d": 0.28, "B 2p": 0.29}}, "ground_state": {"method": "r²SCAN", "program": "our DFT code", "energy_above_hull_meV_per_atom": 68, "magnetic_order": "none"}, "notes_on_the_results": {"notes": ["Within 1.5 eV of the Fermi level the density of states, per eV and atom and averaged over about 0.1 eV, is highest (2.27) at −1.35 eV. It stays above half of that from −2.68 to −1.02 eV, which reaches beyond those 1.5 eV. Within 1.5 eV of the Fermi level it is lowest (0.19) at +0.70 eV."]}, "run_times": {"this_property": ["Our DFT code, r²SCAN single point with density of states (17 atoms, 7×7×7 k-mesh, 12×12×12 k-mesh for the density of states): 16 s on 16 vCPUs (AMD EPYC)."]}}